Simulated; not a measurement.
{"material": "amorphous Ga₁₇Se₈₃", "nominal_atomic_percent": {"Ga": 17.0, "Se": 83.0}, "how_its_cells_were_made": "A learned potential (a NEP) cooled 6 melts of about 100 atoms (starting temperature 1200 K) at 0.7 K/ps, under 0.3 GPa, and another, PET-MAD, annealed them. VASP, in r²SCAN+rVV10 without spin, then relaxed each glass's atoms and volume at 0 K. The melts were cooled under a load, which was chosen to bring six trial glasses near their measured densities. So fast a quench leaves more disorder than a real glass has, and the composition may really crystallise or unmix.", "cells": 6, "density": {"method": "The volume that VASP's r²SCAN+rVV10 gave after the learned potential's quench.", "known_error": "It was about 4% under the measured density in 32 chalcogenide glasses and films.", "g_per_cm3": 4.44}, "thermal_conductivity": {"method": "Calculated by the harmonic theory of Allen and Feldman, in r²SCAN+rVV10 without spin, by our plane-wave PAW DFT code. That relaxed each cell's atoms again at its volume, to 0.003 eV/Å, and found its force constants by perturbation theory, at 420 eV and Γ. They were interpolated to 4×4×4 wavevectors. The long-ranged forces of the Born charges are left out in every cell, where the filled and empty levels at that k-point, which may be a defect's, lie within 0.5 eV, and the levels there are smeared by 0.05 eV. A mode's diffusivity sums its couplings to the others by the heat flux, and we gave that sum's delta function a Gaussian's standard deviation of 0.35 to 0.38 meV, which is four spacings of the lower half of the modes. The modes have Bose–Einstein statistics, and the structure is frozen at every temperature. Anharmonicity, the long free paths of sound waves, any electrons' heat and a film's interfaces are left out.", "known_error": "It usually reads low, and it failed its check on changes. For about 35 chalcogenide glasses and films at room temperature, it gave a median of about 0.75 of the measured value, and 0.6 to 1.15 for eight in ten. Most bulk selenides read about 0.7, as did Ge₂Sb₂Te₅, the best-measured film, while one laboratory's films and two Te-rich glasses mostly read high. It followed the changes among bulk Ge–Ga–Se glasses, but among like tellurides it did worse than assuming none. Other temperatures are unchecked, and many such glasses soften or crystallise below 600 K.", "numerical_tests": "In tests on about ten chalcogenide cells, another k-point moved the value at 300 K by up to 4%, and the recommended 500 eV by about 1% at most. Leaving out the Born charges' forces lowered it by 2 to 6%. VASP's force constants, with our own sum, gave 7% more in one cell. Twice the atoms moved GeSe₂'s by −1 ± 3%.", "at_300_k_w_per_m_k": 0.145, "its_standard_error_over_the_cells": 0.002, "by_cell_at_300_k_w_per_m_k": {"1": 0.142, "2": 0.145, "3": 0.153, "4": 0.14, "5": 0.143, "6": 0.149}, "thermal_diffusivity_at_300_k_mm2_per_s": 0.106, "by_temperature_w_per_m_k": {"100 K": 0.132, "150 K": 0.14, "200 K": 0.143, "250 K": 0.144, "300 K": 0.145, "400 K": 0.146, "500 K": 0.147, "600 K": 0.147}}, "minimum_thermal_conductivity": {"method": "Cahill and Pohl's formula, for comparison, with the speeds of sound from Voigt's averages of VASP's r²SCAN+rVV10 elastic constants. For those a learned potential proposed how the ions follow a strain.", "known_error": "It reads high. For about 35 chalcogenides, the value at 300 K was a median 1.3 times the measured one, and 1.1 to 2.1 for eight in ten. Such cells' Young's moduli average about 14% under the measured ones, so the speeds are probably a little low.", "longitudinal_and_transverse_speeds_km_per_s": [2.27, 1.26], "at_300_k_w_per_m_k": 0.28, "at_high_temperature_w_per_m_k": 0.28}, "thermodynamics": {"method": "Our harmonic sums over the same r²SCAN+rVV10 modes of our DFT code, at constant volume.", "known_error": "They weren't checked against measurements. They leave out anharmonicity, expansion, the glass transition and the configurational entropy.", "heat_capacity_j_per_g_k": {"100 K": 0.228, "150 K": 0.27, "200 K": 0.29, "250 K": 0.3, "300 K": 0.307, "400 K": 0.313, "500 K": 0.316, "600 K": 0.318}, "vibrational_entropy_at_300_k_j_per_k_and_mole_of_atoms": 42.2, "zero_point_energy_mev_per_atom": 25.8}, "vibrations": {"method": "Our sums over the same harmonic r²SCAN+rVV10 modes and Allen–Feldman diffusivities of our DFT code, with the cells pooled. A participation ratio is 1 where all atoms share a mode's energy equally.", "known_error": "They weren't checked against measurements. In four cells of various glasses, VASP's wavenumbers agreed within about 5 cm⁻¹ (root mean square). So small a cell describes the lowest band poorly, and overstates a localised mode's participation ratio.", "columns": ["per cent of the modes", "their mean diffusivity in mm²/s", "per cent of the conductivity at 300 K", "their mean participation ratio at Γ"], "by_wavenumber_per_cm": {"0 to 20": [2.9, 0.407, 11.5, 0.31], "20 to 40": [9.2, 0.261, 23.7, 0.45], "40 to 60": [11.1, 0.199, 21.7, 0.46], "60 to 80": [11.5, 0.147, 16.6, 0.45], "80 to 100": [10.1, 0.113, 11.1, 0.44], "100 to 120": [8.6, 0.076, 6.3, 0.36], "120 to 140": [5.0, 0.041, 2.0, 0.23], "140 to 160": [1.3, 0.006, 0.1, 0.06], "160 to 180": [3.7, 0.016, 0.6, 0.11], "180 to 200": [4.2, 0.016, 0.6, 0.12], "200 to 220": [5.2, 0.018, 0.8, 0.13], "220 to 240": [7.0, 0.024, 1.5, 0.19], "240 to 260": [8.0, 0.024, 1.7, 0.18], "260 to 280": [8.9, 0.02, 1.6, 0.13], "280 to 300": [2.9, 0.013, 0.3, 0.07], "300 to 320": [0.4, 0.002, 0.0, 0.04]}}, "run_times": ["r²SCAN+rVV10 relaxation, perturbation theory and Allen–Feldman sums in our DFT code, 6 runs (97 to 104 atoms): 3,068 to 4,269 s each on 16 vCPUs (AMD EPYC)."]}